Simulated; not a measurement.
{"material": "TiAl(101) on Ta₂Si(101) (CuAl₂ structure)", "family": "metal films on silicides and a germanide", "design": {"metal": "TiAl(101)", "substrate": "Ta2Si(101)"}, "interface": "TiAl(101) on Ta₂Si(101) (CuAl₂ structure)", "metal_structure": "L1₀", "model": "A clean film on a clean face, at 0 K. It is strained to a common cell with at least six of its atoms to a layer, and never to a smaller one or a multiple of that, even where the two lattices match, so it usually meets the face at many different sites. The work of adhesion is the work to part them, or twice the metal's surface energy if that is less. The contact angle follows from it by the Young–Dupré equation.", "method": "r²SCAN+rVV10 with PAW at 450 eV, in the DFT code. The learned potential PET-MAD searched for the face's reconstruction and the film's placing, and DFT relaxed the lowest that it found, with the ceramic's lower half held and the film's outer layers rigid. There is no dipole correction. Each material's crystal and surface energy, and an insulator's band edges, were calculated once beforehand, and aren't among this design's timed runs.", "check_against_measurements": {"summary": "No measurement of wetting was found for these crystals, so the values are unchecked. On insulating oxides and halides, the same method's changes were 0.73 J/m² off, against 0.84 for predicting none.", "properties": {}}, "warnings": ["The film is perfectly ordered, and none of its elements is let gather at a face. Its contact angle is only formal."], "work_of_adhesion_J_per_m2": 3.89, "work_to_part_J_per_m2": 3.89, "work_to_part_before_sides_relax_J_per_m2": 4.69, "work_to_part_by_PET_MAD_J_per_m2": 3.45, "given_back_as_sides_relax_J_per_m2": {"film": 0.6, "ceramic": 0.2}, "contact_angle_degrees": 26, "metal_surface_energy_J_per_m2": 2.05, "ceramic_surface_energy_mean_of_both_faces_J_per_m2": 3.06, "first_layer_above_highest_ceramic_atom_angstrom": 1.98, "first_layer_to_nearest_ceramic_atom": {"Al–Ta": {"least_angstrom": 2.54, "mean_angstrom": 2.76, "film_atoms": 7, "film_atoms_near_the_least": 7, "near_means_within_angstrom": 0.35}, "Al–Si": {"least_angstrom": 2.54, "mean_angstrom": 2.97, "film_atoms": 7, "film_atoms_near_the_least": 4, "near_means_within_angstrom": 0.35}, "Ti–Ta": {"least_angstrom": 2.56, "mean_angstrom": 2.79, "film_atoms": 7, "film_atoms_near_the_least": 5, "near_means_within_angstrom": 0.35}, "Ti–Si": {"least_angstrom": 2.55, "mean_angstrom": 2.69, "film_atoms": 7, "film_atoms_near_the_least": 7, "near_means_within_angstrom": 0.35}}, "in_the_top_angstrom_of_a_cell_of_the_bare_face": "1 Si and 2 Ta", "area_angstrom2": 97.9, "film_principal_strains": [0.0193, -0.0089], "angle_as_laid_between_film_shortest_in_plane_bond_and_face_shortest_repeat_degrees": 14.5, "k_mesh": [5, 2, 1], "crystals": ["Ta₂Si is indexed in I4/mcm, with a = 6.153 Å, c = 5.041 Å, as DFT relaxed it. It started from the Materials Project's entry mp-2783, which PET-MAD relaxed first.", "TiAl is indexed in P4/mmm, with a = 2.806 Å, c = 4.057 Å, as DFT relaxed it. It started from the Materials Project's entry mp-1953, which PET-MAD relaxed first."], "structure_relaxed_by_PET_MAD": {"cell_angstrom": [[5.028, 0.0, 0.0], [-0.025, 19.467, 0.0], [0.0, 0.0, 30.198]], "elements": ["Ta", "Ta", "Ta", "Ta", "Si", "Si", "Si", "Si", "Ta", "Ta", "Ta", "Ta", "Ta", "Ta", "Ta", "Ta", "Si", "Si", "Si", "Si", "Ta", "Ta", "Ta", "Ta", "Ta", "Ta", "Ta", "Ta", "Si", "Si", "Si", "Si", "Ta", "Ta", "Ta", "Ta", "Ta", "Ta", "Ta", "Ta", "Si", "Si", "Si", "Si", "Ta", "Ta", "Ta", "Ta", "Ta", "Ta", "Ta", "Ta", "Si", "Si", "Si", "Si", "Ta", "Ta", "Ta", "Ta", "Ta", "Ta", "Ta", "Ta", "Si", "Si", "Si", "Si", "Ta", "Ta", "Ta", "Ta", "Ti", "Ti", "Ti", "Ti", "Ti", "Ti", "Ti", "Al", "Al", "Al", "Al", "Al", "Al", "Al", "Ti", "Ti", "Ti", "Ti", "Ti", "Ti", "Ti", "Al", "Al", "Al", "Al", "Al", "Al", "Al", "Ti", "Ti", "Ti", "Ti", "Ti", "Ti", "Ti", "Al", "Al", "Al", "Al", "Al", "Al", "Al", "Ti", "Ti", "Ti", "Ti", "Ti", "Ti", "Ti", "Al", "Al", "Al", "Al", "Al", "Al", "Al"], "positions_angstrom": [[4.283, 3.185, 5.583], [3.02, 8.052, 5.583], [1.756, 12.919, 5.583], [0.493, 17.786, 5.583], [1.822, 2.457, 5.5], [0.559, 7.324, 5.5], [4.324, 12.191, 5.5], [3.06, 17.058, 5.5], [3.151, 0.211, 6.112], [1.888, 5.078, 6.112], [0.624, 9.945, 6.112], [4.389, 14.812, 6.112], [0.558, 0.839, 7.254], [4.323, 5.706, 7.254], [3.06, 10.573, 7.254], [1.796, 15.44, 7.254], [0.638, 3.444, 7.668], [4.403, 8.31, 7.668], [3.139, 13.177, 7.668], [1.876, 18.044, 7.668], [3.126, 2.754, 7.96], [1.862, 7.62, 7.96], [0.599, 12.487, 7.96], [4.364, 17.354, 7.96], [3.117, 0.24, 9.278], [1.854, 5.107, 9.278], [0.59, 9.974, 9.278], [4.355, 14.841, 9.278], [4.363, 4.405, 9.57], [3.1, 9.272, 9.57], [1.836, 14.139, 9.57], [0.573, 19.006, 9.57], [0.628, 2.134, 9.935], [4.392, 7.001, 9.935], [3.129, 11.867, 9.935], [1.866, 16.734, 9.935], [3.065, 2.762, 11.191], [1.826, 7.604, 11.207], [0.536, 12.483, 11.153], [4.291, 17.352, 11.178], [4.38, 0.497, 11.557], [3.16, 5.362, 11.59], [1.865, 10.215, 11.541], [0.576, 15.089, 11.55], [0.641, 4.648, 11.912], [4.374, 9.494, 11.884], [3.082, 14.374, 11.883], [1.831, 19.243, 11.89], [0.601, 2.172, 13.176], [4.484, 7.04, 13.191], [3.134, 11.89, 13.076], [1.825, 16.754, 13.138], [3.085, 1.446, 13.466], [1.929, 6.314, 13.548], [0.591, 11.171, 13.42], [4.308, 16.018, 13.484], [3.259, 4.045, 13.898], [2.026, 8.953, 13.841], [0.606, 13.773, 13.811], [4.404, 18.644, 13.824], [0.648, 4.697, 15.264], [4.49, 9.547, 15.198], [2.984, 14.358, 15.156], [1.805, 19.258, 15.118], [1.901, 2.414, 15.528], [0.918, 7.391, 15.685], [4.33, 12.17, 15.474], [3.144, 16.999, 15.477], [4.407, 1.606, 15.633], [3.414, 6.681, 15.656], [1.844, 11.56, 15.582], [0.667, 16.437, 15.634], [7.385, 6.77, 17.991], [7.302, 9.333, 17.092], [7.869, 12.521, 17.796], [7.928, 15.426, 17.718], [7.809, 18.138, 17.756], [7.693, 20.816, 17.778], [7.943, 23.561, 17.164], [4.978, 5.592, 17.826], [4.77, 8.268, 17.739], [5.21, 11.077, 17.727], [5.494, 13.953, 17.062], [5.339, 16.691, 18.144], [5.298, 19.361, 17.65], [5.311, 22.428, 17.799], [4.259, 6.941, 20.12], [4.208, 9.76, 20.013], [4.367, 12.533, 20.017], [4.332, 15.269, 20.149], [4.32, 18.099, 20.126], [4.326, 20.872, 20.054], [4.172, 23.638, 20.074], [6.73, 5.476, 20.148], [6.728, 8.388, 20.051], [6.813, 11.109, 20.028], [6.852, 13.934, 19.995], [6.903, 16.696, 20.152], [6.816, 19.468, 20.068], [6.788, 22.253, 20.034], [5.908, 6.953, 22.391], [5.904, 9.734, 22.391], [5.901, 12.515, 22.391], [5.897, 15.296, 22.391], [5.893, 18.077, 22.391], [5.89, 20.858, 22.391], [5.886, 23.639, 22.391], [8.424, 5.562, 22.391], [8.42, 8.343, 22.391], [8.416, 11.124, 22.391], [8.413, 13.905, 22.391], [8.409, 16.686, 22.391], [8.406, 19.467, 22.391], [8.402, 22.248, 22.391], [7.535, 6.953, 24.698], [7.531, 9.734, 24.698], [7.528, 12.515, 24.698], [7.524, 15.296, 24.698], [7.521, 18.077, 24.698], [7.517, 20.858, 24.698], [7.513, 23.639, 24.698], [5.023, 5.562, 24.698], [5.019, 8.343, 24.698], [5.015, 11.124, 24.698], [5.012, 13.905, 24.698], [5.008, 16.686, 24.698], [5.005, 19.467, 24.698], [5.001, 22.248, 24.698]]}, "structure_relaxed_by_DFT": {"cell_angstrom": [[5.028, 0.0, 0.0], [-0.025, 19.467, 0.0], [0.0, 0.0, 30.198]], "elements": ["Ta", "Ta", "Ta", "Ta", "Si", "Si", "Si", "Si", "Ta", "Ta", "Ta", "Ta", "Ta", "Ta", "Ta", "Ta", "Si", "Si", "Si", "Si", "Ta", "Ta", "Ta", "Ta", "Ta", "Ta", "Ta", "Ta", "Si", "Si", "Si", "Si", "Ta", "Ta", "Ta", "Ta", "Ta", "Ta", "Ta", "Ta", "Si", "Si", "Si", "Si", "Ta", "Ta", "Ta", "Ta", "Ta", "Ta", "Ta", "Ta", "Si", "Si", "Si", "Si", "Ta", "Ta", "Ta", "Ta", "Ta", "Ta", "Ta", "Ta", "Si", "Si", "Si", "Si", "Ta", "Ta", "Ta", "Ta", "Ti", "Ti", "Ti", "Ti", "Ti", "Ti", "Ti", "Al", "Al", "Al", "Al", "Al", "Al", "Al", "Ti", "Ti", "Ti", "Ti", "Ti", "Ti", "Ti", "Al", "Al", "Al", "Al", "Al", "Al", "Al", "Ti", "Ti", "Ti", "Ti", "Ti", "Ti", "Ti", "Al", "Al", "Al", "Al", "Al", "Al", "Al", "Ti", "Ti", "Ti", "Ti", "Ti", "Ti", "Ti", "Al", "Al", "Al", "Al", "Al", "Al", "Al"], "positions_angstrom": [[4.283, 3.185, 5.583], [3.02, 8.052, 5.583], [1.756, 12.919, 5.583], [0.493, 17.786, 5.583], [1.822, 2.457, 5.5], [0.559, 7.324, 5.5], [4.324, 12.191, 5.5], [3.06, 17.058, 5.5], [3.151, 0.211, 6.112], [1.888, 5.078, 6.112], [0.624, 9.945, 6.112], [4.389, 14.812, 6.112], [0.558, 0.839, 7.254], [4.323, 5.706, 7.254], [3.06, 10.573, 7.254], [1.796, 15.44, 7.254], [0.638, 3.444, 7.668], [4.403, 8.31, 7.668], [3.139, 13.177, 7.668], [1.876, 18.044, 7.668], [3.126, 2.754, 7.96], [1.862, 7.62, 7.96], [0.599, 12.487, 7.96], [4.364, 17.354, 7.96], [3.117, 0.24, 9.278], [1.854, 5.107, 9.278], [0.59, 9.974, 9.278], [4.355, 14.841, 9.278], [4.363, 4.405, 9.57], [3.1, 9.272, 9.57], [1.836, 14.139, 9.57], [0.573, 19.006, 9.57], [0.628, 2.134, 9.935], [4.392, 7.001, 9.935], [3.129, 11.867, 9.935], [1.866, 16.734, 9.935], [3.096, 2.768, 11.211], [1.853, 7.612, 11.212], [0.565, 12.489, 11.165], [4.324, 17.363, 11.2], [4.381, 0.503, 11.568], [3.158, 5.366, 11.589], [1.861, 10.218, 11.539], [0.573, 15.092, 11.551], [0.64, 4.679, 11.896], [4.374, 9.518, 11.857], [3.079, 14.398, 11.858], [1.832, 19.278, 11.872], [0.583, 2.168, 13.198], [4.471, 7.032, 13.194], [3.119, 11.882, 13.091], [1.806, 16.751, 13.136], [3.074, 1.452, 13.481], [1.923, 6.332, 13.542], [0.576, 11.181, 13.425], [4.291, 16.024, 13.489], [3.225, 4.052, 13.884], [2.006, 8.969, 13.833], [0.586, 13.779, 13.812], [4.38, 18.649, 13.844], [0.663, 4.748, 15.248], [4.489, 9.554, 15.188], [2.971, 14.367, 15.146], [1.794, 19.279, 15.138], [1.884, 2.45, 15.531], [0.917, 7.41, 15.682], [4.311, 12.177, 15.474], [3.11, 16.998, 15.479], [4.383, 1.62, 15.655], [3.41, 6.69, 15.641], [1.817, 11.577, 15.575], [0.634, 16.431, 15.628], [7.394, 6.798, 17.977], [7.293, 9.355, 17.107], [7.86, 12.544, 17.803], [7.92, 15.425, 17.708], [7.799, 18.139, 17.739], [7.582, 20.813, 17.754], [7.85, 23.582, 17.279], [4.982, 5.592, 17.815], [4.778, 8.29, 17.756], [5.183, 11.072, 17.719], [5.478, 13.956, 17.043], [5.322, 16.675, 18.136], [5.264, 19.326, 17.615], [5.27, 22.455, 17.781], [4.261, 6.942, 20.108], [4.193, 9.77, 20.019], [4.358, 12.529, 20.012], [4.315, 15.272, 20.148], [4.296, 18.098, 20.119], [4.318, 20.871, 19.999], [4.135, 23.632, 20.072], [6.704, 5.48, 20.108], [6.717, 8.398, 20.03], [6.799, 11.114, 20.002], [6.839, 13.934, 19.986], [6.885, 16.692, 20.134], [6.794, 19.465, 20.049], [6.761, 22.253, 20.016], [5.903, 6.952, 22.364], [5.899, 9.733, 22.364], [5.896, 12.514, 22.364], [5.892, 15.295, 22.364], [5.889, 18.076, 22.364], [5.885, 20.858, 22.364], [5.881, 23.638, 22.364], [8.419, 5.562, 22.364], [8.415, 8.343, 22.364], [8.412, 11.124, 22.364], [8.408, 13.905, 22.364], [8.404, 16.686, 22.364], [8.401, 19.467, 22.364], [8.397, 22.248, 22.364], [7.53, 6.952, 24.672], [7.526, 9.733, 24.672], [7.523, 12.514, 24.672], [7.519, 15.295, 24.672], [7.516, 18.076, 24.672], [7.512, 20.858, 24.672], [7.509, 23.638, 24.672], [5.018, 5.562, 24.672], [5.014, 8.343, 24.672], [5.011, 11.124, 24.672], [5.007, 13.905, 24.672], [5.004, 16.686, 24.672], [5.0, 19.467, 24.672], [4.996, 22.248, 24.672]]}, "run_times": ["search of a film's placings with PET-MAD (128 atoms): 124 s on 16 vCPUs (AMD EPYC).", "r²SCAN+rVV10 relaxation of a slab, 5 runs (56 to 128 atoms): 60 to 356 s each on 16 vCPUs (AMD EPYC)."]}